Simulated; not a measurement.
{"material": "amorphous B₆₃Si₂₀Mg₁₇ oxide", "nominal_atomic_percent": {"B": 25.05, "Mg": 6.76, "O": 60.24, "Si": 7.95}, "how_its_cells_were_made": "The learned potential PET-MAD-S 1.6 cooled 6 melts of about 101 atoms (starting temperature 2900 to 4400 K) at 80 to 120 K/ps, with its pressure corrected to DFT's, to 45% of their starting temperature, and then to 300 K in a few ps. VASP, in r²SCAN+rVV10 without spin, then relaxed each glass's atoms and volume at 0 K. Springs kept the hot anions from pairing. So fast a quench leaves more disorder than a real glass has, and the composition may really crystallise or unmix.", "cell": "Number 6 of 6. One cell's values scatter about the glass's.", "atoms_in_the_cell": {"B": 26, "Mg": 7, "O": 62, "Si": 8}, "structure": {"method": "A learned potential's quench, last relaxed in r²SCAN+rVV10 by our DFT code.", "cubic_cell_side_angstrom": 10.81, "positions_angstrom": {"B": [[6.96, 8.49, 8.59], [9.55, 3.08, 2.13], [2.61, 6.65, 9.64], [4.64, 7.48, 8.75], [1.74, 6.34, 6.0], [4.7, 6.54, 2.17], [4.52, 2.16, 3.54], [10.29, 6.63, 6.65], [2.37, 3.03, 9.94], [8.38, 2.1, 5.89], [9.22, 5.38, 1.95], [9.49, 8.49, 4.98], [5.04, 4.36, 7.07], [9.36, 8.58, 9.46], [1.58, 8.78, 2.87], [5.04, 10.43, 0.47], [0.52, 3.58, 8.28], [7.35, 3.74, 7.38], [5.74, 6.07, 5.47], [6.49, 1.01, 9.68], [9.66, 6.77, 0.13], [2.49, 8.09, 7.69], [3.2, 0.98, 1.75], [6.09, 8.55, 1.54], [9.59, 0.21, 5.15], [8.96, 1.86, 3.49]], "Mg": [[8.35, 10.66, 7.85], [7.27, 6.92, 3.7], [8.84, 9.7, 2.43], [5.35, 8.84, 6.43], [0.66, 0.8, 3.18], [2.19, 9.48, 5.5], [6.98, 3.83, 3.44]], "O": [[6.92, 9.33, 7.54], [4.89, 5.59, 6.52], [4.96, 9.15, 1.0], [4.35, 5.64, 1.2], [5.89, 7.25, 2.11], [9.85, 4.22, 1.49], [1.86, 0.74, 1.42], [3.97, 6.57, 9.5], [8.35, 2.59, 4.61], [8.61, 0.76, 6.11], [0.94, 3.03, 7.07], [9.34, 6.54, 7.64], [9.11, 0.44, 3.77], [1.76, 9.39, 7.54], [8.33, 2.89, 6.97], [2.07, 5.08, 2.34], [5.68, 2.16, 9.51], [3.92, 6.73, 3.27], [2.34, 0.98, 6.02], [7.72, 0.96, 9.21], [10.35, 2.43, 3.05], [1.74, 8.9, 1.5], [1.23, 3.56, 9.44], [1.2, 10.19, 10.05], [4.14, 3.78, 7.93], [5.39, 2.89, 2.91], [10.43, 10.44, 1.54], [7.59, 4.71, 8.3], [0.36, 0.69, 7.85], [1.88, 7.36, 8.74], [9.95, 9.46, 8.56], [4.11, 10.07, 5.59], [2.04, 6.02, 10.7], [9.07, 5.82, 10.16], [9.72, 6.59, 1.46], [8.21, 5.34, 2.82], [0.66, 5.94, 6.74], [5.91, 10.69, 10.28], [4.57, 1.14, 7.41], [10.06, 7.37, 5.55], [8.03, 8.42, 9.46], [6.32, 5.27, 4.56], [1.48, 7.53, 3.42], [6.01, 7.4, 5.37], [3.34, 1.61, 2.95], [0.01, 1.09, 5.26], [4.63, 1.85, 4.9], [9.93, 9.69, 5.5], [4.2, 0.58, 0.95], [2.99, 1.99, 9.32], [10.13, 7.95, 10.38], [5.98, 7.57, 8.89], [10.12, 4.16, 8.35], [8.68, 8.37, 3.93], [7.27, 9.12, 1.64], [1.5, 9.85, 3.71], [3.95, 8.32, 7.89], [6.14, 3.58, 6.8], [2.37, 7.53, 6.3], [2.92, 3.56, 0.28], [2.14, 5.58, 4.94], [8.32, 2.43, 2.29]], "Si": [[3.98, 0.82, 5.94], [0.68, 10.09, 8.54], [2.39, 6.19, 3.48], [4.41, 2.27, 8.56], [0.91, 1.51, 6.55], [1.03, 10.22, 0.84], [9.06, 5.3, 8.65], [2.85, 5.05, 0.92]]}}, "density": {"method": "The volume that VASP's r²SCAN+rVV10 gave after the learned potential's quench.", "known_error": "It was 4% from the measured density (root mean square) in 45 oxide glasses and dense films.", "g_per_cm3": 2.19}, "thermal_conductivity": {"method": "Calculated by the harmonic theory of Allen and Feldman, in r²SCAN+rVV10 without spin, by our plane-wave PAW DFT code. That relaxed the cell's atoms again at its volume, to 0.003 eV/Å, and found its force constants by perturbation theory, at 500 eV and Γ. They were interpolated to 4×4×4 wavevectors, with the long-ranged forces of the Born charges. A mode's diffusivity sums its couplings to the others by the heat flux, and we gave that sum's delta function a Gaussian's standard deviation of 1.8 meV, which is four spacings of the lower half of the modes. The modes have Bose–Einstein statistics, and the structure is frozen at every temperature. Anharmonicity, the long free paths of sound waves, any electrons' heat and a film's interfaces are left out.", "known_error": "It usually reads low, and it failed its check on films. For about 55 bulk oxide glasses at room temperature, it gave a median 0.8 of the measured value, and 0.65 to 1.1 for eight in ten. About a quarter of those were measured as diffusivities, which we multiplied by our own heat capacities. For 19 oxide and nitride films the median was 0.8 too, but that range was 0.5 to 1.6, and it predicted the changes between one laboratory's films no better than assuming none. In–Zn and In–Ga–Zn oxides read 0.45 to 0.75, and no oxide of Hf or Zr could be checked. Other temperatures are nearly unchecked, and the cold values can be much lower still, as Si₃N₄'s was at 100 K.", "at_300_k_w_per_m_k": 0.715, "along_x_y_and_z_at_300_k_w_per_m_k": [0.65, 0.699, 0.794], "by_temperature_w_per_m_k": {"100 K": 0.359, "150 K": 0.489, "200 K": 0.584, "250 K": 0.657, "300 K": 0.715, "400 K": 0.801, "500 K": 0.861, "600 K": 0.904}}, "dielectric_response": {"method": "Perturbation theory in r²SCAN+rVV10 by our DFT code, on a shifted 2×2×2 mesh, with the ions' part from the harmonic modes at Γ. One soft mode can dominate that part in a cell.", "known_error": "These weren't themselves checked against measurements. In 356 oxide cells both constants were a median 2% above those of a method in VASP, whose static constant erred by about 25% against measured oxides. That one was 1.6 to 1.8 times too high for five of nine films with much La or Zr, and only 0.4 to 0.6 of the four highest measured constants, those of Nb₂O₅, SrTa₂O₆, LaLuO₃ and a bismuth borate.", "electronic_dielectric_constant": 2.28, "static_dielectric_constant": 4.5, "mean_born_charges_e": {"B": 2.17, "Mg": 2.02, "O": -1.56, "Si": 3.23}}, "run_times": ["r²SCAN+rVV10 relaxation, perturbation theory with a field and Allen–Feldman sums in our DFT code (103 atoms): 392 s on 16 vCPUs (AMD EPYC)."]}